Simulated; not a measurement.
{"formula": "ScNbPd2Sn2", "space_group": "Pmn2_1", "property": "band gap under pressure", "method": {"name": "r²SCAN, from cells of slightly less and more volume with the shape and atoms relaxed, at 0 K", "program": "dft", "known_error": "In our tests of r²SCAN on nine mostly stiff crystals without moments, the gap's dE/d ln V was on average 1.0 eV from the measured one and its dE/dP 7 meV per GPa, though a soft crystal's error per GPa can be many times that."}, "notes": ["The slopes leave out spin–orbit coupling, which can change them.", "The remaining notes are on the crystal's structure and ground state.", "In an intermetallic compound, boride, carbide or silicide of a transition metal, the gap in r²SCAN can be too wide as well as too narrow."], "caution": "Some of these results are doubtful; see the notes after them.", "structure": {"cell": {"a": 4.429, "b": 8.897, "c": 6.283}, "sites": [["Sc", "2a", 0, 0.1219, 0], ["Nb", "2a", 0, 0.6265, 0.0069], ["Pd", "2a", 0, 0.3834, 0.2615], ["Pd", "2a", 0, 0.8659, 0.2456], ["Sn", "2a", 0, 0.1254, 0.4949], ["Sn", "2a", 0, 0.6259, 0.5109]], "relaxed_in": "r²SCAN", "starting_structure": "a calculated one from the Open Quantum Materials Database"}, "values": {"gap_slope_with_pressure_meV_per_GPa": -0.6, "gap_slope_with_log_volume_eV": 0.08, "least_direct_gap_slope_with_log_volume_eV": -0.18, "hydrostatic_bulk_modulus_GPa": 126}, "ground_state": {"method": "r²SCAN", "program": "dft", "energy_above_hull_meV_per_atom": 12, "band_gap_eV": 0.41, "band_gap_with_spin_orbit_eV": 0.4, "magnetic_order": "none"}, "notes_on_the_results": {"notes": ["With 2% less and more volume (steps of 0.02 in ln V), and the shape and atoms relaxed, the pressure changes by +2.64 and −2.40 GPa, which is a bulk modulus of 126 GPa. Each 1% of volume changes a by 0.33%, b by 0.33% and c by 0.34%.", "The r²SCAN gap changes by −1 meV when squeezed and by +2 meV when stretched, so dE/d ln V is 0.08 eV and dE/dP is −0.6 meV per GPa.", "The least direct gap changes by +4 meV when squeezed and by −3 meV when stretched, so its dE/d ln V is −0.18 eV and its dE/dP is 1.4 meV per GPa.", "A slope of under 1 eV in the volume is within the method's error, so even its sign is unsure.", "The remaining notes are on the crystal's structure and ground state.", "The crystal lies 12 meV per atom above another structure of this formula, one from our own calculations in space group I-42d."]}, "run_times": {"this_property": ["r²SCAN relaxation in a fixed cell, 6 runs (12 atoms, 144 k-points): from 10 s (1 step) to 23 s (4 steps) on 16 vCPUs, summing to 1.9 min.", "r²SCAN single point with band energies, 3 runs (12 atoms, 96 k-points, bands at 37 k-points): 22 s each on 4 vCPUs (AMD EPYC), summing to 66 s.", "Together these used 35 vCPU-minutes."]}}